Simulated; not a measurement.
{"formula": "YMg2Zn10", "space_group": "Fmmm", "property": "plasma frequency and Fermi velocity", "method": {"name": "r²SCAN", "program": "The DFT code and BoltzTraP2 26.3.1", "known_error": "In our tests on 28 metals, its plasma frequencies missed the measured ones by 13% in the median and were mostly too high, most of all in the magnets Fe and FeSn, at 1.7 and 2.6 times the measured."}, "notes": ["BoltzTraP2 interpolated the bands from 450 irreducible k-points. The sums over the Fermi surface are at 300 K, without spin–orbit coupling. The plasma frequency is Drude's, unscreened. All electrons are taken to have one mean free path λ, which isn't calculated. Correlations that make electrons heavier are left out."], "structure": {"cell": {"a": 5.438, "b": 12.244, "c": 12.732}, "sites": [["Y", "4a", 0, 0, 0], ["Mg", "8d", 0.25, 0, 0.25], ["Zn", "8e", 0.25, 0.25, 0], ["Zn", "16m", 0, 0.1096, 0.3963], ["Zn", "16m", 0, 0.1833, 0.1721]], "relaxed_in": "r²SCAN", "starting_structure": "a calculated one from the Alexandria database"}, "values": {"plasma_frequency_eV": 5.14, "rms_fermi_velocity_1e5_m_per_s": 8.7, "resistivity_times_mean_free_path_1e-16_ohm_m2": 17.4, "lowest_plasma_frequency_eV": 4.47, "highest_plasma_frequency_eV": 6.14, "resistivity_times_mean_free_path_along_best_axis_1e-16_ohm_m2": 12.8, "resistivity_times_mean_free_path_along_worst_axis_1e-16_ohm_m2": 21.8}, "ground_state": {"method": "r²SCAN", "program": "dft", "energy_above_hull_meV_per_atom": 95, "magnetic_order": "none"}, "notes_on_the_results": {"notes": ["The plasma frequency is 6.14 eV along a, 4.65 along c and 4.47 along b, with a root mean square of 5.14. On their own k-mesh, these sums have 0.22 states per eV and atom at the Fermi level.", "The resistivity times λ is 12.8 × 10⁻¹⁶ Ω m² along a, 20.6 along b and 21.8 along c, with a harmonic mean of 17.4."]}, "run_times": {"this_property": ["r²SCAN single point with band energies, 5 runs (13 atoms, 256 k-points): from 11 s (bands at 71 k-points) to 28 s (bands at 320 k-points) on 16 vCPUs, summing to 98 s.", "BoltzTraP2, band interpolation and Boltzmann transport, 3 runs (13 atoms): from 9 s (6 bands, 71 irreducible k-points) to 10 s (6 bands, 450 irreducible k-points) on 4 vCPUs (AMD EPYC), summing to 29 s.", "Together these used 28 vCPU-minutes."]}}